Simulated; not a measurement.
{"conductor": "Ir (fcc)", "boundary": "Σ9 (221)[1-10] symmetric tilt boundary", "disorientation_deg": 38.9, "guest": "Al", "series": ["The resistance that guests add to the Σ9 (221)[1-10] symmetric tilt boundary of Ir (fcc)", "The resistance that Al adds to conductors' grain boundaries"], "method": "Landauer transmission at zero bias between two semi-infinite perfect crystals, from plane-wave PAW DFT in our DFT code, in r²SCAN, PBEsol, LAK (the meta-GGA of Lebeda, Aschebrock and Kümmel) and PBEsol+SOC (with spin–orbit coupling), all on one structure. The junction's potential comes from a slab of 76 atoms, with about 15 Å or more of each crystal, k-points that span 38 Å or more, a Gaussian smearing of 0.1 eV and no search for lower electronic states. Each crystal's potential comes from a bulk run of its own. The plane waves fade out smoothly around 570 eV in r²SCAN, 330 eV in PBEsol, 570 eV in LAK and 330 eV in PBEsol+SOC. The conductance per area, G, is averaged over the electrons' energies at 300 K, with the atoms at rest, and is summed over 699 inequivalent k-points in r²SCAN, which the program refined. With G₁ and G₂ the perfect crystals' ballistic conductances, the specific resistance is 1/G − (1/G₁ + 1/G₂)/2, a formula that takes the arriving electrons' directions to be randomised. 1 fΩ m² is 10⁻¹⁵ Ω m². Those sizes and methods are of the cell with 4.51 guests per nm². The clean boundary has the same cutoffs, in its own repeat.", "structure_found_by": "The clean boundary is flat, ordered and at 0 K. 1,811 trials on interatomic potentials, ranked by the learned potential PET-MAD, proposed its forms. r²SCAN relaxed the best in a periodic bicrystal, whose boundaries are about 12 Å apart, and this is the lowest that ended soundly, or the simplest that ties with it. It was then set between two perfect crystals at r²SCAN's lattice, which were held at the offset of that bicrystal's grains, and r²SCAN relaxed the 20 Å between them again, in a slab with about 7 Å or more of each. At 1.13 guests per nm², a learned potential proposed the guest's sites, r²SCAN relaxed 6 of them, and the lowest sound one was taken. Each denser cell starts from that site in a smaller repeat, with no new search, so it needn't be the lowest form at its coverage, and whether it would form wasn't calculated. Every cell was relaxed as a bicrystal with guests at one of its two boundaries, whose grains could part and slide, and then between perfect crystals as the clean one was. The guests are an ordered array, and not a random one. The dilute guest had no moment over 0.1 μB, so no cell has spin.", "tests": "On 15 ordered grain boundaries in 11 conductors, 25 Å of each crystal in the slab changed the resistance by at most 0.5%. Relaxing a region about 10 Å thicker around each of those boundaries changed its resistance by at most 2%. As a second code, SIESTA with TBtrans repeated 200 of our smaller ordered boundaries in PBEsol, on the same structures and by the same formula. Of those, 95 had a guest, and 183 were drawn at random. It gave no result on 2 more. Our DFT code's whole resistance differed from SIESTA's by a median 1.3%, and by at most 20%. In seven null tests, in which the guest was the host's own atom in a shaken supercell, the resistance came within 1.5% of the clean boundary's, and our margin for a real change is twice that. Without the refined run, what the guests add in the main method moved by a median 0.2% of the clean boundary's resistance, and by at most 3%, in 51 cells of 19 cases. A null test at copper's coherent twin was then 3.6% off, so without that run the margin is 7% at a boundary that reflects under a tenth.", "lab_check": "We found no usable measurement of what a known amount of an impurity adds to a boundary's resistance. On elemental metals' clean boundaries this method missed its lab check, as in earlier studies, since real polycrystals resisted up to several times as much.", "the_dilute_site": {"about": "In r²SCAN, PBEsol and RPBE, on r²SCAN's structures, scaled to each method's lattice, at a fixed length and at 0 K. A negative energy favours the boundary over the guest's lowest site in the bulk. In 20 tests, twice the area moved such an energy by about 0.04 eV on average (3 to 6% of the mean size), and by 0.2 eV at most. The lab check above isn't of these energies.", "sort": "in place of Ir", "distance_from_the_boundary's_plane_A": 3.6, "segregation_energy_eV": {"r²SCAN": -0.15, "PBEsol": -0.13, "RPBE": -0.13}}, "by_coverage": [{"guests_per_nm2": 1.13, "guests'_spacing_along_their_rows_and_between_those_A": [9.8, 9.0], "doubts": ["Some of these results are doubtful; see the notes after them."], "results": {"r²SCAN": {"specific_resistance_fOhm_m2": 0.716, "conductance_per_fOhm_m2": 0.8148, "perfect_crystal's_ballistic_conductance_per_fOhm_m2": 1.96, "percent_of_channels_reflected": 58.4, "program's_estimate_of_the_k_sum's_error_in_the_conductance_percent": 0.8}, "PBEsol": {"specific_resistance_fOhm_m2": 0.691, "conductance_per_fOhm_m2": 0.8351, "perfect_crystal's_ballistic_conductance_per_fOhm_m2": 1.98, "percent_of_channels_reflected": 57.7, "program's_estimate_of_the_k_sum's_error_in_the_conductance_percent": 0.9}, "LAK": {"specific_resistance_fOhm_m2": 0.763, "conductance_per_fOhm_m2": 0.7799, "perfect_crystal's_ballistic_conductance_per_fOhm_m2": 1.92, "percent_of_channels_reflected": 59.5, "program's_estimate_of_the_k_sum's_error_in_the_conductance_percent": 0.9}, "PBEsol+SOC": {"specific_resistance_fOhm_m2": 0.757, "conductance_per_fOhm_m2": 0.7745, "perfect_crystal's_ballistic_conductance_per_fOhm_m2": 1.87, "percent_of_channels_reflected": 58.6, "program's_estimate_of_the_k_sum's_error_in_the_conductance_percent": 0.9}}, "clean_boundary's_specific_resistance_fOhm_m2": {"r²SCAN": 0.634, "PBEsol": 0.61, "LAK": 0.674, "PBEsol+SOC": 0.672}, "added_resistance_fOhm_m2": {"r²SCAN": 0.082, "PBEsol": 0.081, "LAK": 0.088, "PBEsol+SOC": 0.086}, "added_as_percent_of_the_clean": {"r²SCAN": 13, "PBEsol": 13, "LAK": 13, "PBEsol+SOC": 13}, "agreement": "All 4 methods with a value have it raise the resistance, by 13%.", "in_r²SCAN": {"guest's_neighbours_within_1.25_times_its_shortest_bonds_A": {"Ir": [2.62, 2.69, 2.69, 2.72, 2.72, 2.72, 2.72, 2.72, 2.72, 2.75, 2.78, 2.78]}, "widening_over_the_clean_boundary_A": -0.01, "grains'_slide_from_the_start_A": 0.01, "largest_change_in_a_distance_under_3.5_A_from_the_start_A": 0.01, "guest's_Bader_charge_e": 2.32}, "notes_on_the_results": {"doubts": ["In r²SCAN and PBEsol and LAK and PBEsol+SOC this cell or the clean one lacks the second, refined self-consistent run, so their difference is less sure."]}}, {"guests_per_nm2": 2.25, "guests'_spacing_along_their_rows_and_between_those_A": [5.4, 8.2], "doubts": ["Some of these results are doubtful; see the notes after them."], "results": {"r²SCAN": {"specific_resistance_fOhm_m2": 0.818, "conductance_per_fOhm_m2": 0.7528, "perfect_crystal's_ballistic_conductance_per_fOhm_m2": 1.96, "percent_of_channels_reflected": 61.6, "program's_estimate_of_the_k_sum's_error_in_the_conductance_percent": 0.8}, "PBEsol": {"specific_resistance_fOhm_m2": 0.789, "conductance_per_fOhm_m2": 0.7723, "perfect_crystal's_ballistic_conductance_per_fOhm_m2": 1.98, "percent_of_channels_reflected": 61.0, "program's_estimate_of_the_k_sum's_error_in_the_conductance_percent": 0.8}, "LAK": {"specific_resistance_fOhm_m2": 0.869, "conductance_per_fOhm_m2": 0.7203, "perfect_crystal's_ballistic_conductance_per_fOhm_m2": 1.93, "percent_of_channels_reflected": 62.6, "program's_estimate_of_the_k_sum's_error_in_the_conductance_percent": 0.8}, "PBEsol+SOC": {"specific_resistance_fOhm_m2": 0.845, "conductance_per_fOhm_m2": 0.7252, "perfect_crystal's_ballistic_conductance_per_fOhm_m2": 1.87, "percent_of_channels_reflected": 61.3, "program's_estimate_of_the_k_sum's_error_in_the_conductance_percent": 0.9}}, "clean_boundary's_specific_resistance_fOhm_m2": {"r²SCAN": 0.634, "PBEsol": 0.61, "LAK": 0.674, "PBEsol+SOC": 0.672}, "added_resistance_fOhm_m2": {"r²SCAN": 0.183, "PBEsol": 0.179, "LAK": 0.195, "PBEsol+SOC": 0.173}, "added_as_percent_of_the_clean": {"r²SCAN": 29, "PBEsol": 29, "LAK": 29, "PBEsol+SOC": 26}, "agreement": "All 4 methods with a value have it raise the resistance, by 26% to 29%.", "in_r²SCAN": {"guest's_neighbours_within_1.25_times_its_shortest_bonds_A": {"Ir": [2.61, 2.69, 2.69, 2.72, 2.72, 2.72, 2.72, 2.74, 2.74, 2.74, 2.77, 2.77]}, "widening_over_the_clean_boundary_A": -0.02, "grains'_slide_from_the_start_A": 0.04, "largest_change_in_a_distance_under_3.5_A_from_the_start_A": 0.07, "guest's_Bader_charge_e": 2.32}, "notes_on_the_results": {"doubts": ["In r²SCAN and PBEsol and LAK and PBEsol+SOC this cell or the clean one lacks the second, refined self-consistent run, so their difference is less sure."]}}, {"guests_per_nm2": 4.51, "guests'_spacing_along_their_rows_and_between_those_A": [2.7, 8.2], "doubts": ["Some of these results are doubtful; see the notes after them."], "results": {"r²SCAN": {"specific_resistance_fOhm_m2": 0.973, "conductance_per_fOhm_m2": 0.6739, "perfect_crystal's_ballistic_conductance_per_fOhm_m2": 1.96, "percent_of_channels_reflected": 65.5, "program's_estimate_of_the_k_sum's_error_in_the_conductance_percent": 0.8}, "PBEsol": {"specific_resistance_fOhm_m2": 0.936, "conductance_per_fOhm_m2": 0.6932, "perfect_crystal's_ballistic_conductance_per_fOhm_m2": 1.97, "percent_of_channels_reflected": 64.9, "program's_estimate_of_the_k_sum's_error_in_the_conductance_percent": 0.9}, "LAK": {"specific_resistance_fOhm_m2": 1.03, "conductance_per_fOhm_m2": 0.6445, "perfect_crystal's_ballistic_conductance_per_fOhm_m2": 1.92, "percent_of_channels_reflected": 66.5, "program's_estimate_of_the_k_sum's_error_in_the_conductance_percent": 0.8}, "PBEsol+SOC": {"specific_resistance_fOhm_m2": 0.973, "conductance_per_fOhm_m2": 0.6638, "perfect_crystal's_ballistic_conductance_per_fOhm_m2": 1.87, "percent_of_channels_reflected": 64.6, "program's_estimate_of_the_k_sum's_error_in_the_conductance_percent": 0.9}}, "clean_boundary's_specific_resistance_fOhm_m2": {"r²SCAN": 0.634, "PBEsol": 0.61, "LAK": 0.674, "PBEsol+SOC": 0.672}, "added_resistance_fOhm_m2": {"r²SCAN": 0.338, "PBEsol": 0.326, "LAK": 0.358, "PBEsol+SOC": 0.301}, "added_as_percent_of_the_clean": {"r²SCAN": 53, "PBEsol": 53, "LAK": 53, "PBEsol+SOC": 45}, "agreement": "All 4 methods with a value have it raise the resistance, by 45% to 53%.", "in_r²SCAN": {"guest's_neighbours_within_1.25_times_its_shortest_bonds_A": {"Ir": [2.59, 2.65, 2.65, 2.72, 2.72, 2.74, 2.74, 2.75, 2.76, 2.76], "Al": [2.72, 2.72]}, "widening_over_the_clean_boundary_A": -0.03, "grains'_slide_from_the_start_A": 0.07, "largest_change_in_a_distance_under_3.5_A_from_the_start_A": 0.06, "guest's_Bader_charge_e": 2.26}, "notes_on_the_results": {"doubts": ["In r²SCAN and PBEsol and LAK and PBEsol+SOC this cell or the clean one lacks the second, refined self-consistent run, so their difference is less sure."]}}], "the_boundary": {"about": "In r²SCAN, for the clean boundary in the periodic bicrystal. A bond joins atoms within 3.28 Å. An atom is disturbed if its neighbours lie, as a root mean square, over a tenth of the shortest bond from their places in either grain.", "lattice_constants_A": [3.845, 3.845, 3.845], "energy_J_m2": 1.286, "excess_volume_A3_per_A2": 0.3, "repeat's_area_A2": 22.2, "the_boundary's_plane_is": "a glide plane", "disturbed_atoms_per_nm2": 36.1, "net_bonds_missing_per_nm2": 27.1, "shortest_distances_A": {"bicrystal": {"Ir–Ir": 2.56}, "bulk": {"Ir–Ir": 2.72}}}, "structure_at_4.51_guests_per_nm2": {"guest's_place_among_the_atoms_between_counted_from_0": 9, "repeat_in_the_plane_A": [[2.7188, 0.0, 0.0], [0.0, 8.1564, 0.0]], "lower_crystal": {"fills_the_heights_below_A": 2.72, "vectors_A": [[-2.7188, 0.0, 0.0], [0.0, -8.1564, 0.0], [1.3594, 2.2657, 0.6408]], "atoms_A": [["Ir", 0.679, 2.042, 6.244]]}, "atoms_between_A": [["Ir", 2.039, 7.013, 3.044], ["Ir", 0.679, 1.141, 3.68], ["Ir", 2.039, 3.412, 4.319], ["Ir", 0.679, 5.676, 4.965], ["Ir", 2.039, 7.946, 5.602], ["Ir", 0.679, 2.062, 6.245], ["Ir", 2.039, 4.303, 6.911], ["Ir", 0.679, 6.562, 7.507], ["Ir", 2.039, 0.735, 8.19], ["Al", 0.679, 2.91, 8.861], ["Ir", 2.039, 5.211, 9.391], ["Ir", 0.679, 7.498, 10.062], ["Ir", 2.038, 1.502, 10.784], ["Ir", 0.679, 3.888, 11.262], ["Ir", 2.039, 6.065, 11.92], ["Ir", 0.679, 2.069, 13.013], ["Ir", 2.039, 8.035, 13.599], ["Ir", 0.679, 5.713, 14.196], ["Ir", 2.039, 3.492, 14.862], ["Ir", 0.679, 1.218, 15.502], ["Ir", 2.039, 7.11, 16.142], ["Ir", 0.679, 4.852, 16.766], ["Ir", 2.039, 2.582, 17.415], ["Ir", 0.679, 0.305, 18.061], ["Ir", 2.039, 6.209, 18.69], ["Ir", 0.679, 3.946, 19.342], ["Ir", 2.039, 1.678, 19.962], ["Ir", 0.679, 7.564, 20.624], ["Ir", 2.039, 5.297, 21.26], ["Ir", 0.679, 3.024, 21.903]], "upper_crystal": {"fills_the_heights_above_A": 22.22, "vectors_A": [[2.7188, 0.0, 0.0], [0.0, 8.1564, 0.0], [-1.3594, -2.2657, 0.6408]], "atoms_A": [["Ir", 2.039, 6.201, 18.695]]}}, "run_times": ["r²SCAN relaxation between two leads, in our DFT code (52 atoms): 10 s on one H200.", "r²SCAN relaxation of a bicrystal and its third vector, in our DFT code, 4 runs (76 to 152 atoms): 44 to 210 s each on 32 vCPUs (AMD EPYC, AMD EPYC 9755).", "r²SCAN relaxation between two leads, in our DFT code, 2 runs (104 to 208 atoms): 356 to 1,077 s each on 32 vCPUs (AMD EPYC 9755, Intel Xeon).", "r²SCAN transmission in our DFT code, 4 runs (76 to 304 atoms): 50 to 543 s each on one H100.", "PBEsol transmission in our DFT code, 3 runs (76 to 304 atoms): 55 to 458 s each on one H100.", "LAK transmission in our DFT code, 4 runs (76 to 304 atoms): 53 to 549 s each on one H100.", "PBEsol+SOC transmission in our DFT code, 4 runs (76 to 304 atoms): 120 to 2,644 s each on one H100.", "PBEsol transmission in our DFT code (76 atoms): 538 s on 32 vCPUs (AMD EPYC 9755).", "r²SCAN relaxation of a bicrystal and its third vector, in our DFT code, 2 runs (38 atoms): 33 to 112 s each on 16 vCPUs (AMD EPYC, Intel Xeon).", "r²SCAN relaxation between two leads, in our DFT code (52 atoms): 14 s on one H100."]}